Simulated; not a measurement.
{"formula": "LiNbCl6", "space_group": "R-3", "property": "point defect", "of": {"defect": "O on Cl's site"}, "method": {"name": "r²SCAN+rVV10 supercell at one k-point, searched from several starting structures in PBEsol, corrected for its size, and set against HSE06's band edges", "program": "VASP 6.6.1, with our DFT code for the band edges and the permittivity, and pydefect 0.10.1 for the correction", "known_error": "Twenty-four acceptors' levels were 0.26 eV from measured ones on average, and mostly too deep; formation energies were 0.5 eV off for Schottky and Frenkel pairs, nearly all in halides, and a like calculation of neutral oxygen vacancies was 0.8 eV off."}, "notes": ["Charges from +1 to −1 were calculated, in a supercell of 48 atoms whose images lie 10.9 Å apart. There, at one mean-value k-point, away from Γ, VASP relaxed ten defect structures with PBEsol, and then, with r²SCAN+rVV10, the best at each charge that the defect held. A relaxation stops, often at its first step in the second functional, once it is predicted to gain under 4 meV more in the first or 8 meV in the second, and that gain is counted. One that runs out of steps may have up to 50 meV left. The size correction (after Kumagai and Oba) uses a static permittivity of 13.7 to 18.7 by axis.", "Only the nearest neighbours are listed, so longer bonds may be left out.", "The remaining notes are on the crystal's structure and ground state.", "The gap of a halide in r²SCAN+rVV10 is typically 25 to 35% too narrow, by our tests."], "caution": "Some of these results are doubtful; see the notes after them.", "values": {"stable_charges": null, "transition_levels": null, "formation_energy_with_fermi_level_at_valence_band_top_eV": null, "formation_energy_with_fermi_level_in_mid_gap_eV": null}, "structure": {"cell": {"a": 6.137, "c": 16.871}, "sites": [["Li", "3a", 0, 0, 0], ["Nb", "3b", 0, 0, 0.5], ["Cl", "18f", 0, 0.3153, 0.5805]], "relaxed_in": "r²SCAN+rVV10", "starting_structure": "a calculated one from the Alexandria database"}, "ground_state": {"method": "r²SCAN+rVV10", "program": "our DFT code", "energy_above_hull_meV_per_atom": 21, "magnetic_order": "none"}, "notes_on_the_results": {"notes": ["The perfect crystal gains by a distortion that a defect or a carrier set off in another calculation, so it is probably unstable at 0 K, and these numbers are for the undistorted form.", "The band edges are HSE06's, by our DFT code, 3.1 eV apart. Aligned by the mean electrostatic potential, HSE06's valence-band top lies 0.51 eV below r²SCAN+rVV10's, and its conduction-band bottom 0.28 eV above r²SCAN+rVV10's, whose gap is 2.33 eV with the supercell's settings. Unless it is said below, a deep level stays put while those edges move, so its depth changes by that edge's shift.", "The defect's levels aren't settled, since at a charge of +1 the whole cell rearranged. Started from the same rearrangement, the perfect supercell gains nothing that matters in PBEsol, so the rearrangement is the defect's own, and reaches too far for this cell.", "The study goes on without counting those runs of the defect, so none of the numbers below is settled. As the Fermi level rises through the gap, the defect's charge goes from +1 to 0, then −1. (+1/0) isn't settled: it comes out 0.31 eV above the valence-band top and 2.82 eV below the conduction-band bottom, but would move towards the trapped hole's level by as much as that one is too deep. The crossing (+1/−1) doesn't depend on that, and lies 0.92 eV above the valence-band top. (0/−1) lies 1.52 eV above the valence-band top and 1.61 eV below the conduction-band bottom: its hole traps itself on a single Cl (one with 1 Li and 1 Nb neighbours). That comes from the closed shell's own orbital, counted from the band edge, which avoids the self-interaction that spreads such a carrier. This level moves with that edge, so HSE06's shift is no part of its depth. A missing state could only deepen the acceptor level.", "At a charge of −1, it has 1 Nb at 1.76 Å and 1 Li at 1.87 Å, where Cl had 1 Nb at 2.36 Å and 1 Li at 2.56 Å, and lies 0.4 Å off the site, and one Li atom has moved 0.8 Å towards the defect's site. At a charge of +1, it has 1 Cl at 1.66 Å and 1 Nb at 1.98 Å, where Cl had 1 Nb at 2.36 Å and 1 Li at 2.56 Å (of which 1 Li is now 3.21 Å away), and lies 1.6 Å off the site. At a charge of 0 the defect has the trapped hole. 82% of its orbital is on one Cl. The Cl's bond to Li, of 2.28 Å, lengthens by 0.21 Å, and its bond to Nb, of 2.62 Å, lengthens by 0.32 Å.", "Formation energy, not settled: 1.77 eV with the Fermi level in mid-gap (1.50 eV at the valence-band top and 0.21 eV at the conduction-band bottom), under the conditions of growth that favour the defect most, with chemical potentials, counted from the elements at 0 K, of −2.82 eV for O and −1.20 eV for Cl, in equilibrium with Cl₂ gas at 1000 K and 1 bar, solid NbCl₅ from the Materials Project and solid NbOCl₃ from the Materials Project. These energies put the crystal 21 meV per atom above its competing phases of other formulas, which is within the functional's error, so it is taken as level with them, which narrows the chemical potentials' range or fixes them.", "At a charge of 0 the defect can capture an electron from the conduction-band bottom, which frees 1.61 eV. Its luminescence isn't settled, since its levels aren't, so these numbers are only for information. The atoms then move, by 2.9 amu^½ Å in mass-weighted distance, and give 0.63 eV to phonons, so the emission peaks at 0.98 eV. Of that relaxation, 0.30 eV is the correction for the cell's size, mostly for the ions' polarisation beyond it. The motion and its forces are only those within the cell. By the forces that set off that motion, the phonons' mean energy is 30 meV, and so the Huang–Rhys factor is 21. That makes the band 0.32 eV wide at half its height in the cold, and 0.45 eV at 300 K. The two states' parabolas cross 0.39 eV up, which is the classical barrier to capture without light. Any error in HSE06's gap passes into these energies.", "At a charge of +1 at least one starting structure didn't settle, or rearranged the whole cell, and is left out.", "These further numbers aren't settled. Another state at a charge of +1 isn't counted, since the whole cell rearranged. If it is counted, then by r²SCAN+rVV10's own states, at +1, 0 and −1, without the trapped one, (+1/−1) lies 1.22 eV above the valence-band top."]}, "run_times": {"this_property": ["Our DFT code, r²SCAN single point, 2 runs (8 atoms): 3 s (4×4×4 k-mesh) and 5 s (6×6×6 k-mesh) on 4 vCPUs (Intel Xeon).", "Our DFT code, r²SCAN single point with band energies, 4 runs (8 atoms): from 4 s (4×4×4 k-mesh, bands at 26 k-points) to 5 s (4×4×4 k-mesh, bands at 30 k-points) on 4 vCPUs (Intel Xeon), summing to 18 s.", "Our DFT code, HSE06 single point with band energies (8 atoms, 4×4×4 k-mesh, bands at 3 k-points): 22 s on 16 vCPUs (AMD EPYC).", "Our DFT code, r²SCAN DFPT Γ-point phonons, permittivity and Born charges with their ground state (8 atoms, 98 k-points, further k-points of its own for the field's response): 18 s on 16 vCPUs (AMD EPYC).", "pydefect, finite-size charge corrections, 19 runs: 2 to 3 s each on 4 vCPUs (AMD EPYC), summing to 39 s.", "Its runs, timed or not, include those on the perfect crystal, and any on an element, but not those behind its hull of competing phases."]}}